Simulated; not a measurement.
{"formula": "Mn3Ni2", "space_group": "P4/mmm", "property": "relaxed structure and formation energy", "method": {"name": "r²SCAN", "program": "dft", "known_error": "On magnetic metals in our tests, it missed measured formation enthalpies by 0.08 eV per atom and volumes by 2% on average."}, "notes": ["The hull is built from a list of measured and predicted phases of these elements, in the same method. Most of those were relaxed by a learned potential and then loosely by DFT, which in a few left the potential's cell as it was.", "In our tests the cohesive energies of 22 transition metals missed by 0.4 eV per atom on average, and a compound carries its elements' errors in proportion.", "The states at the Fermi level are averaged over about 0.1 eV.", "A label such as Mn1 counts that element's sites, in the structure's order.", "The formation energy is relative to antiferromagnetic δ-Mn (lower in r²SCAN than its usual form) and ferromagnetic fcc Ni.", "Our list of phases has no other structure of this formula, so none was compared.", "r²SCAN can give a metal moments that are too large, or that the real one lacks, and can choose the wrong order.", "r²SCAN's large moments on Mn made several metals' volumes over 5% too large in our tests."], "values": {"formation_energy_eV_per_atom": -0.236, "energy_above_hull_meV_per_atom": 0, "cohesive_energy_eV_per_atom": 4.03, "band_gap_eV": 0.0, "states_at_fermi_level_per_eV_per_atom": 0.39, "unenhanced_sommerfeld_coefficient_mJ_per_K2_per_mol_of_atoms": 0.92, "density_g_per_cm3": 7.28, "volume_Å3_per_atom": 12.88, "magnetic_order": "ferrimagnetic", "kind_of_order_is_decided_in_this_method": true, "net_moment_μB_per_formula_unit": 9.54, "dimensions_of_bonding": 3, "is_polar": false, "nearest_neighbours_Å": {"Mn–Ni": 2.52, "Mn–Mn": 2.69}, "neighbours": {"Mn1": "8 Ni at 2.52 Å and 6 Mn (4 at 2.89 and 2 at 2.96 Å)", "Mn2": "12 Mn (8 at 2.69 and 4 at 2.89 Å)", "Mn3": "8 Ni (4 at 2.52 and 4 at 2.53 Å) and 6 Mn (4 at 2.89, 1 at 2.96 and 1 at 2.99 Å)", "Mn4": "4 Ni at 2.54 Å and 9 Mn (4 at 2.69, 4 at 2.89 and 1 at 2.99 Å)", "Ni1": "8 Mn (4 at 2.52 and 4 at 2.53 Å) and 6 Ni (4 at 2.89, 1 at 2.95 and 1 at 2.96 Å)", "Ni2": "8 Mn (4 at 2.52 and 4 at 2.54 Å) and 5 Ni (4 at 2.89 and 1 at 2.96 Å)"}, "lowest_mixture_of_other_formulas": [{"formula": "MnNi", "space_group": "Pm-3m", "share_of_atoms": 0.8, "formation_energy_eV_per_atom": -0.292, "structure_is_from": "the Materials Project"}, {"formula": "Mn", "share_of_atoms": 0.2}], "energy_above_that_mixture_meV_per_atom": -3}, "structure": {"cell": {"a": 2.893, "c": 15.385}, "sites": [["Mn", "1a", 0, 0, 0], ["Mn", "1d", 0.5, 0.5, 0.5], ["Mn", "2g", 0, 0, 0.1921], ["Mn", "2g", 0, 0, 0.3863], ["Ni", "2h", 0.5, 0.5, 0.0957], ["Ni", "2h", 0.5, 0.5, 0.288]], "relaxed_in": "r²SCAN", "before_relaxation": {"source": "a guess, made by putting other elements into another crystal's structure, and relaxing or resizing it with learned potentials", "space_group": "P4/mmm", "cell": {"a": 2.869, "c": 15.77}, "sites": [["Mn", "1a", 0, 0, 0], ["Mn", "1d", 0.5, 0.5, 0.5], ["Mn", "2g", 0, 0, 0.1973], ["Mn", "2g", 0, 0, 0.3881], ["Ni", "2h", 0.5, 0.5, 0.1017], ["Ni", "2h", 0.5, 0.5, 0.2919]]}}, "notes_on_the_results": {"notes": ["DFT reaches this structure both by itself and after a learned potential has taken the relaxation's first steps. No distortion of lower symmetry was looked for, except any that an order of spins or orbitals brings, so the crystal may be unstable against one.", "The relaxed crystal is itself among the listed phases, one built by analogy with a form of Fe₃Ni₂."]}, "run_times": {"relaxation_and_ground_state": ["The learned potential PET-OMat, first guess at the structure, which DFT may not use (10 atoms): 9 s on 4 vCPUs (AMD EPYC).", "r²SCAN single point, 23 runs (10 atoms, spin-polarised): from 13 s (64 k-points) to 7.0 min (392 k-points, light settings) on 4 vCPUs, summing to 57 min.", "r²SCAN single point, 17 runs (spin-polarised, light settings): from 30 s (20 atoms, 196 k-points) to 89 s (20 atoms, 200 k-points) on 16 vCPUs, summing to 16 min.", "r²SCAN relaxation, 5 runs (spin-polarised): from 34 s (10 atoms, 324 k-points, 2 steps) to 25 min (20 atoms, 160 k-points, 15 steps) on 16 vCPUs, summing to 31 min.", "r²SCAN relaxation (10 atoms, 128 k-points, spin-polarised, 5 steps): 2.8 min on 4 vCPUs (Intel Xeon).", "r²SCAN single point, with its SCF unconverged (10 atoms, 392 k-points, spin-polarised, light settings): 4.5 min on 4 vCPUs (AMD EPYC).", "r²SCAN single point with band energies (10 atoms, 676 k-points, bands at 175 k-points, spin-polarised): 26 s on 16 vCPUs (AMD EPYC).", "Together these used 17 vCPU-hours."]}}